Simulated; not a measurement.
{"formula": "TiTaRh", "space_group": "Cmcm", "property": "orbital make-up of the electronic states", "method": {"name": "r²SCAN, with Löwdin's projections of the states", "program": "our DFT code", "known_error": "In our tests on 61 crystals, our DFT code and VASP agreed within 0.05 eV on a centre and 1 point on a share nine times in ten, but another choice of orbitals often changes a share by 10 to 60% of itself, and typically moves a centre by 0.1 eV, or by 0.3 for an early metal's d and 0.7 for a metal's p."}, "notes": ["Our DFT code projects the states on free atoms' orbitals, made orthogonal by Löwdin's method, and our own script averages over energy, so counts and shares are approximate.", "A shell's centre is the mean energy of the middle 80% of its filled states, over all its element's atoms, and its marks are the means around their 10% and 90% points. Its count includes its share of the bonds, so a formally empty shell has one too.", "Energies are from the Fermi level, and states are counted down to −12 eV, or −17 for Ti 3d and Ta 5d. A shell may have gaps between its marks, so its centre is a mean and needn't be a level. Weight in a distant band can pull a mark far out, and the centre too.", "Densities of states are of both spins, and are converged to about 5%, except beside narrow peaks and in dips. Those at the Fermi level are averaged over about 0.1 eV, so beside a steep edge they take in its tail.", "The rest of the states lies in shells that aren't named, such as most elements' outer s, or in no orbital, as between the atoms. Most metals' empty p shells aren't projected on, so their neighbours' counts and shares take in part of that weight.", "These states are calculated without spin–orbit coupling, which would split Ta 5d."], "values": {"filled_shells": {"Ti 3d": {"electrons_per_atom": 2.8, "centre_eV": -2.39, "lower_mark_eV": -4.7, "upper_mark_eV": -0.4}, "Ta 5d": {"electrons_per_atom": 4.1, "centre_eV": -2.48, "lower_mark_eV": -4.7, "upper_mark_eV": -0.8}, "Rh 4d": {"electrons_per_atom": 8.3, "centre_eV": -3.56, "lower_mark_eV": -4.8, "upper_mark_eV": -1.9}}, "states_at_the_fermi_level_per_eV_per_atom": 0.85, "mean_states_per_eV_per_atom_in_ranges_from_the_fermi_level": {"−1.5 to 0 eV": 0.69, "−0.3 to 0 eV": 0.63, "0 to 0.3 eV": 1.02, "0 to 1.5 eV": 1.32}, "shares_at_the_fermi_level_percent": {"Ti 3d": 47, "Ta 5d": 23, "Rh 4d": 18, "the rest": 11}, "states_at_the_fermi_level_per_eV_per_atom_of_its_element": {"Ti 3d": 1.21, "Ta 5d": 0.6, "Rh 4d": 0.46}}, "structure": {"cell": {"a": 3.273, "b": 13.267, "c": 4.388}, "sites": [["Ti", "4c", 0, 0.0788, 0.25], ["Ta", "4c", 0, 0.7532, 0.25], ["Rh", "4c", 0, 0.4206, 0.25]], "relaxed_in": "r²SCAN", "starting_structure": "a calculated one from the Alexandria database"}, "ground_state": {"method": "r²SCAN", "program": "our DFT code", "energy_above_hull_meV_per_atom": 53, "magnetic_order": "none"}, "notes_on_the_results": {"notes": ["Within 1.5 eV of the Fermi level the density of states, per eV and atom and averaged over about 0.1 eV, is highest (1.91) at +0.65 eV. It stays above half of that from +0.08 to +1.28 eV. Within 1.5 eV of the Fermi level it is lowest (0.50) at −0.30 eV."]}, "run_times": {"this_property": ["Our DFT code, r²SCAN single point with density of states (6 atoms, 968 k-points, 6,615-point k-mesh for the density of states): 25 s on 16 vCPUs (AMD EPYC)."]}}